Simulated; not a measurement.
{"formula": "FeCo5Ir6", "space_group": "P2/m", "property": "orbital make-up of the electronic states", "method": {"name": "r²SCAN, with Löwdin's projections of the states", "program": "our DFT code", "known_error": "In our tests on 61 crystals, our DFT code and VASP agreed within 0.05 eV on a centre and 1 point on a share nine times in ten, but another choice of orbitals often changes a share by 10 to 60% of itself, and typically moves a centre by 0.1 eV, or by 0.3 for an early metal's d and 0.7 for a metal's p."}, "notes": ["Our DFT code projects the states on free atoms' orbitals, made orthogonal by Löwdin's method, and our own script averages over energy, so counts and shares are approximate.", "A shell's centre is the mean energy of the middle 80% of its filled states, over all its element's atoms, and its marks are the means around their 10% and 90% points. Its count includes its share of the bonds, so a formally empty shell has one too.", "Energies are from the Fermi level, and states are counted down to −12 eV. A shell may have gaps between its marks, so its centre is a mean and needn't be a level. Weight in a distant band can pull a mark far out, and the centre too.", "Densities of states are of both spins, and are converged to about 5%, except beside narrow peaks and in dips. Those at the Fermi level are averaged over about 0.1 eV, so beside a steep edge they take in its tail.", "The rest of the states lies in shells that aren't named, such as most elements' outer s, or in no orbital, as between the atoms. Most metals' empty p shells aren't projected on, so their neighbours' counts and shares take in part of that weight.", "These states are calculated without spin–orbit coupling, which would split Ir 5d.", "The remaining notes are on the crystal's structure and ground state.", "r²SCAN puts the magnetic metals Cr, Fe and Co too low in energy beside many of their compounds, so one that has been made can seem unstable, most of all where that element is among its competing phases.", "r²SCAN can give a metal moments that are too large, or that the real one lacks, and can choose the wrong order."], "structure": {"cell": {"a": 4.425, "b": 5.394, "c": 6.437, "beta": 94.55}, "sites": [["Fe", "1a", 0, 0, 0], ["Co", "1b", 0, 0.5, 0], ["Co", "2m", 0.3399, 0, 0.6621], ["Co", "2n", 0.3338, 0.5, 0.6696], ["Ir", "2j", 0.5, 0.2503, 0], ["Ir", "4o", 0.166, 0.2507, 0.3339]], "relaxed_in": "r²SCAN", "starting_structure": "a calculated one from the Alexandria database"}, "values": {"filled_shells": {"Fe 3d": {"electrons_per_atom": 6.5, "centre_eV": -3.52, "lower_mark_eV": -5.8, "upper_mark_eV": -1.0}, "Co 3d": {"electrons_per_atom": 7.6, "centre_eV": -2.97, "lower_mark_eV": -5.4, "upper_mark_eV": -0.7}, "Ir 5d": {"electrons_per_atom": 8.0, "centre_eV": -3.48, "lower_mark_eV": -6.1, "upper_mark_eV": -0.7}}, "states_at_the_fermi_level_per_eV_per_atom": 0.78, "mean_states_per_eV_per_atom_in_ranges_from_the_fermi_level": {"−1.5 to 0 eV": 1.21, "−0.3 to 0 eV": 1.03, "0 to 0.3 eV": 0.85, "0 to 1.5 eV": 1.1}, "shares_at_the_fermi_level_percent": {"Co 3d": 44, "Ir 5d": 44, "Fe 3d": 5, "the rest": 8}, "states_at_the_fermi_level_per_eV_per_atom_of_its_element": {"Fe 3d": 0.44, "Co 3d": 0.82, "Ir 5d": 0.68}}, "ground_state": {"method": "r²SCAN", "program": "our DFT code", "energy_above_hull_meV_per_atom": 74, "magnetic_order": "antiferromagnetic"}, "notes_on_the_results": {"notes": ["Within 1.5 eV of the Fermi level the density of states, per eV and atom and averaged over about 0.1 eV, is highest (1.54) at +1.00 eV. It stays above half of that from +0.08 to +1.48 eV. Within 1.5 eV of the Fermi level it is lowest (0.76) at +0.05 eV."]}, "run_times": {"this_property": ["Our DFT code, r²SCAN single point with density of states (24 atoms, 175 k-points, 1,080-point k-mesh for the density of states, spin-polarised): 2.4 min on 16 vCPUs (AMD EPYC)."]}}